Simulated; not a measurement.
{"formula": "CdIn2F8", "space_group": "C2/m", "property": "band gap", "method": {"name": "HSE06, without phonons or spin–orbit coupling, but for the values that name the coupling", "program": "dft"}, "notes": ["HSE06's band edges were sought on its k-mesh, at points where the ground state's bands lie at or near their edges, and where its own levels pointed to a narrower gap. So a place that symmetry doesn't fix is usually taken from those bands, and is only rough.", "Coordinates of k are in the reciprocal axes of the conventional cell."], "structure": {"cell": {"a": 8.874, "b": 6.705, "c": 5.402, "beta": 103.12}, "sites": [["Cd", "2a", 0, 0, 0], ["In", "4i", 0.3195, 0, 0.5569], ["F", "4i", 0.1877, 0, 0.8178], ["F", "4i", 0.4385, 0, 0.2636], ["F", "8j", 0.143, 0.1922, 0.3201]], "relaxed_in": "r²SCAN", "starting_structure": "a calculated one from the Alexandria database"}, "values": {"band_gap_eV": 5.59, "gap_type": "indirect", "valence_top_at": "near k = (0.15, 0, 0.32)", "conduction_bottom_at": "Γ", "least_direct_gap_eV": 5.66, "least_direct_gap_at": "Γ", "band_gap_with_spin_orbit_eV": 5.58}, "ground_state": {"method": "r²SCAN", "program": "dft", "energy_above_hull_meV_per_atom": 38, "band_gap_eV": 4.25, "magnetic_order": "none"}, "notes_on_the_results": {"notes": ["The gap with spin–orbit coupling is HSE06's, less the 0.01 eV that the coupling takes from the gap in r²SCAN on this structure."], "on_the_method": {"known_error": "In our tests on ten ionic halides to which it gave 4 to 6 eV, HSE06 was 1.1 to 2.6 eV narrower than the measured band gap."}}, "run_times": {"this_property": ["HSE06 single point with band energies (11 atoms, 36 k-points, bands at 5 k-points): 12 s on 16 vCPUs (Intel Xeon).", "r²SCAN+SOC single point with band energies (11 atoms, 64 k-points, with a search for the band edges over many further k-points): 15 s on 16 vCPUs (Intel Xeon).", "Together these used 7.2 vCPU-minutes.", "Of these, the runs added for a study of the band edges with spin–orbit coupling (methods run: r²SCAN+SOC) used 4.0 vCPU-minutes.", "A calculation may also rest on runs that weren't added for it."]}}